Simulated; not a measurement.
{"formula": "CuCoCr4S8", "space_group": "F-43m", "property": "band gap", "method": {"name": "HSE06, without phonons or spin–orbit coupling", "program": "dft", "known_error": "In our tests HSE06 left no gap in two magnets that are measured to have one of about 1 eV or more."}, "notes": ["The calculation keeps the crystal's symmetry, so it could miss a gap that needs orbitals or charges to order, or atoms to pair.", "The remaining notes are on the crystal's structure and ground state.", "Without a U, r²SCAN can turn an insulating sulfide or selenide with moments into a metal, as r²SCAN did GaV₄S₈ in our tests, though most such metals had no gap in HSE06 either.", "r²SCAN can give a metal moments that are too large, or that the real one lacks, and can choose the wrong order."], "caution": "The crystal's structure or ground state is in some doubt; see the notes after the results.", "structure": {"cell": {"a": 9.859}, "sites": [["Cu", "4a", 0, 0, 0], ["Co", "4c", 0.25, 0.25, 0.25], ["Cr", "16e", 0.6261, 0.6261, 0.6261], ["S", "16e", 0.3818, 0.3818, 0.3818], ["S", "16e", 0.8674, 0.8674, 0.8674]], "relaxed_in": "r²SCAN", "starting_structure": "a calculated one from the Materials Project"}, "values": {"band_gap_eV": 0.0}, "ground_state": {"method": "r²SCAN", "program": "dft", "energy_above_hull_meV_per_atom": 5, "band_gap_eV": 0.0, "magnetic_order": "ferrimagnetic"}, "notes_on_the_results": {"notes": ["It isn't counted as a half-metal in HSE06: the majority spin has a gap of 1.79 eV, but the Fermi level lies at or beyond its lower edge.", "The remaining notes are on the crystal's structure and ground state.", "The Co ions lie on a symmetry axis and, by a rough count from the net moment, may have their d level partly filled, and no run started from a Jahn–Teller distortion that alternates from ion to ion. So r²SCAN could have missed a gap that needs such a distortion, or an order of the orbitals or charges.", "The ground state's Fermi level lies about 0.2 eV below a gap of about 0.6 eV, with 1 hole between them for every 14 atoms."]}, "run_times": {"this_property": ["HSE06 single point with band energies, 2 runs (14 atoms, 4×4×4 k-mesh, bands at 2 k-points, spin-polarised): 2.2 to 2.6 min each on 16 vCPUs (AMD EPYC).", "PBEsol+U single point, 6 runs (14 atoms, 16 k-points, spin-polarised): 11 to 19 s each on 4 vCPUs (AMD EPYC), summing to 93 s.", "PBEsol+U search for the lowest filling of the orbitals (14 atoms, 16 k-points, spin-polarised, light settings): 14 s on 4 vCPUs (AMD EPYC).", "Together these used 84 vCPU-minutes."]}}